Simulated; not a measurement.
{"formula": "Ni12Ga3As", "space_group": "P4/mmm", "property": "electric field gradients and quadrupole couplings", "method": {"name": "r²SCAN", "program": "our DFT code", "known_error": "In our tests on 74 crystals, none a known magnet or with a U, 83 quadrupole couplings lay typically 10% from the measured ones, but small ones can be far off, and in four salts with nearly degenerate d orbitals Fe's Mössbauer splittings were mostly 1.6 to 3 times too large."}, "notes": ["The gradients are for atoms at rest. Vzz is the tensor's principal value of largest size. A coupling is the size of eQVzz/h, for the isotope's tabulated quadrupole moment Q (Stone, IAEA, INDC(NDS)-0833, 2021). A site's number counts its element's sites in the structure's order.", "The gradients are those of the magnetic state, whose order, uneven filling of the orbitals or slight distortion can give a site a gradient or an asymmetry that the structure's symmetry forbids. Where it makes a site's atoms differ, the largest is given. An NQR line leaves out the hyperfine field of that order, which would split it."], "caution": "Some of these results are doubtful; see the notes after them.", "structure": {"cell": {"a": 3.535, "c": 14.202}, "sites": [["Ni", "1a", 0, 0, 0], ["Ni", "1b", 0, 0, 0.5], ["Ni", "2g", 0, 0, 0.2507], ["Ni", "4i", 0, 0.5, 0.1247], ["Ni", "4i", 0, 0.5, 0.3751], ["Ga", "1c", 0.5, 0.5, 0], ["Ga", "2h", 0.5, 0.5, 0.2481], ["As", "1d", 0.5, 0.5, 0.5]], "relaxed_in": "r²SCAN", "starting_structure": "a calculated one from the Alexandria database"}, "values": {"sites": {"Ni1": {"Vzz_1e21_V_per_m2": -1.78, "asymmetry": 0.0, "isotope": "61Ni", "quadrupole_coupling_size_MHz": 6.96, "highest_NQR_line_MHz": 3.48}, "Ni2": {"Vzz_1e21_V_per_m2": -6.14, "asymmetry": 0.0, "isotope": "61Ni", "quadrupole_coupling_size_MHz": 24.0, "highest_NQR_line_MHz": 12.0}, "Ni3": {"Vzz_1e21_V_per_m2": -1.93, "asymmetry": 0.0, "isotope": "61Ni", "quadrupole_coupling_size_MHz": 7.55, "highest_NQR_line_MHz": 3.77}, "Ni4": {"Vzz_1e21_V_per_m2": -1.68, "asymmetry": 0.24, "isotope": "61Ni", "quadrupole_coupling_size_MHz": 6.58, "highest_NQR_line_MHz": 3.32}, "Ni5": {"Vzz_1e21_V_per_m2": -4.05, "asymmetry": 0.38, "isotope": "61Ni", "quadrupole_coupling_size_MHz": 15.9, "highest_NQR_line_MHz": 8.12}, "Ga1": {"Vzz_1e21_V_per_m2": -0.1, "asymmetry": 0.0, "isotope": "69Ga", "quadrupole_coupling_size_MHz": 0.399, "highest_NQR_line_MHz": 0.199}, "Ga2": {"Vzz_1e21_V_per_m2": -0.1, "asymmetry": 0.0, "isotope": "69Ga", "quadrupole_coupling_size_MHz": 0.414, "highest_NQR_line_MHz": 0.207}, "As": {"Vzz_1e21_V_per_m2": 2.28, "asymmetry": 0.0, "Vzz_axis": "along c", "isotope": "75As", "quadrupole_coupling_size_MHz": 17.1, "highest_NQR_line_MHz": 8.56}}}, "ground_state": {"method": "r²SCAN", "program": "our DFT code", "energy_above_hull_meV_per_atom": 10, "magnetic_order": "antiferromagnetic", "kind_of_order_is_decided_in_this_method": false}, "notes_on_the_results": {"notes": ["By Löwdin's projections, As's p orbital along the axis of Vzz holds 1.22 electrons, and the two across it 1.25 each on average. These counts move charge from anions to cations, so they compare only between sites with like neighbours, and to about 0.03 electron. In our tests an imbalance of under 0.2 electron followed the gradient poorly.", "The gradient at Ni1, Ni2, Ni3, Ni4 and Ni5 is less sure than the known error says. In our repeats of gradients over 0.3 × 10²¹ V/m² that passed our other checks, our DFT code's and VASP's sizes differed by over a quarter at 17 of 48 sites of Ni and 12 of 44 of Ir, against 4% of all others.", "At Ni1, Ni2, Ni3, Ni4, Ni5, Ga1 and Ga2, a coarser mesh of k-points may change the gradient by up to a quarter, or by 0.04 × 10²¹ V/m² where it is small.", "The remaining notes are on the crystal's structure and ground state.", "The magnetic order is undecided, since the lowest states are too close to rank with confidence. DFT often gives a metal weak moments that the real one lacks, so this one's may not be real."]}, "run_times": {"this_property": ["Our DFT code, r²SCAN single point with electric field gradients, 2 runs (32 atoms, spin-polarised): 47 s (144 k-points) and 74 s (288 k-points) on 16 vCPUs (AMD EPYC).", "Our DFT code, r²SCAN single point (32 atoms, 676 k-points, spin-polarised): 3.8 min on 16 vCPUs (AMD EPYC).", "Together these used 93 vCPU-minutes."]}}